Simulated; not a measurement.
{"formula": "Ba3PdIn2", "space_group": "C2/c", "property": "plasma frequency and Fermi velocity", "method": {"name": "r²SCAN", "program": "The DFT code and BoltzTraP2 26.3.1", "known_error": "In our tests on 28 metals, its plasma frequencies missed the measured ones by 13% in the median and were mostly too high, most of all in the magnets Fe and FeSn, at 1.7 and 2.6 times the measured."}, "notes": ["BoltzTraP2 interpolated the bands from 2714 irreducible k-points. The sums over the Fermi surface are at 300 K, without spin–orbit coupling. The plasma frequency is Drude's, unscreened. All electrons are taken to have one mean free path λ, which isn't calculated. Correlations that make electrons heavier are left out."], "values": {"plasma_frequency_eV": 1.85, "rms_fermi_velocity_1e5_m_per_s": 2.83, "resistivity_times_mean_free_path_1e-16_ohm_m2": 45.5, "lowest_plasma_frequency_eV": 1.19, "highest_plasma_frequency_eV": 2.69, "resistivity_times_mean_free_path_along_best_axis_1e-16_ohm_m2": 24.3, "resistivity_times_mean_free_path_along_worst_axis_1e-16_ohm_m2": 90.2}, "structure": {"cell": {"a": 11.308, "b": 11.553, "c": 7.345, "beta": 107.81}, "sites": [["Ba", "4e", 0, 0.0834, 0.25], ["Ba", "8f", 0.1563, 0.3856, 0.0556], ["Pd", "4e", 0, 0.8005, 0.25], ["In", "8f", 0.164, 0.3004, 0.5827]], "relaxed_in": "r²SCAN", "starting_structure": "a calculated one from the Alexandria database"}, "ground_state": {"method": "r²SCAN", "program": "dft", "energy_above_hull_meV_per_atom": 42, "magnetic_order": "none"}, "notes_on_the_results": {"notes": ["The plasma frequency is 2.69 eV at 2° from [10−1], 1.26 at 26° from the normal to the ab plane and 1.19 along b, with a root mean square of 1.85. On their own k-mesh, these sums have 0.62 states per eV and atom at the Fermi level.", "The resistivity times λ is 24.3 × 10⁻¹⁶ Ω m² at 5° from [10−1], 73.1 at 23° from the normal to the ab plane and 90.2 along b, with a harmonic mean of 45.5."]}, "run_times": {"this_property": ["r²SCAN single point with band energies, 10 runs (12 atoms, 96 k-points): from 15 s (bands at 55 k-points) to 1.7 min (bands at 1,357 k-points) on 16 vCPUs (AMD EPYC), summing to 8.1 min.", "BoltzTraP2, band interpolation and Boltzmann transport, 5 runs (12 atoms): from 3 s (8 bands, 358 irreducible k-points) to 43 s (8 bands, 2,714 irreducible k-points) on 4 vCPUs (AMD EPYC), summing to 61 s.", "Together these used 2.2 vCPU-hours."]}}